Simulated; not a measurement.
{"formula": "La2RhAuGa", "space_group": "P2_1/m", "property": "relaxed structure and formation energy", "method": {"name": "r²SCAN", "program": "our DFT code", "known_error": "On alloys and other crystals with few anions or none in our tests, it missed measured formation enthalpies by 0.05 eV per atom and volumes by 1.5% on average. Its competing phases and elements may have used any of our builds. Put on one zero, their energies agreed within 0.13 meV per atom in nine of ten, but about one magnetic run in fifty ended in another state."}, "notes": ["A learned potential took the relaxation's first steps, and DFT finished it. No distortion of lower symmetry was looked for, except any that an order of spins or orbitals brings, so the crystal may be unstable against one.", "The values with spin–orbit coupling rest on a further run, with no atom moved. All the others leave it out. In our tests on six compounds, our DFT code and VASP differed by 0.01 eV per atom on average in the coupling's effect on the formation energy.", "The hull is built from a list of measured and predicted phases of these elements, in the same method. Most of those were relaxed by a learned potential and then loosely by DFT, which in a few left the potential's cell as it was.", "In our tests the cohesive energies of 22 transition metals missed by 0.4 eV per atom on average, and a compound carries its elements' errors in proportion.", "The states at the Fermi level are averaged over about 0.1 eV.", "A label such as La1 counts that element's sites, in the structure's order.", "The formation energy is relative to double hcp La, fcc Rh, fcc Au and α-Ga.", "Our list of phases has no other structure of this formula, so none was compared."], "structure": {"cell": {"a": 7.542, "b": 4.351, "c": 7.764, "beta": 109.08}, "sites": [["La", "2e", 0.1336, 0.25, 0.3595], ["La", "2e", 0.2805, 0.25, 0.9517], ["Rh", "2e", 0.8725, 0.25, 0.8958], ["Au", "2e", 0.6697, 0.25, 0.338], ["Ga", "2e", 0.5483, 0.25, 0.669]], "relaxed_in": "r²SCAN", "before_relaxation": {"source": "a calculated one from the Alexandria database", "space_group": "P2_1/m", "cell": {"a": 7.692, "b": 4.332, "c": 7.812, "beta": 110.02}, "sites": [["La", "2e", 0.1313, 0.25, 0.3602], ["La", "2e", 0.2822, 0.25, 0.9577], ["Rh", "2e", 0.8741, 0.25, 0.8938], ["Au", "2e", 0.6773, 0.25, 0.3316], ["Ga", "2e", 0.5477, 0.25, 0.6649]]}}, "values": {"formation_energy_eV_per_atom": -0.81, "energy_above_hull_meV_per_atom": 80, "cohesive_energy_eV_per_atom": 4.72, "band_gap_eV": 0.0, "states_at_fermi_level_per_eV_per_atom": 0.75, "unenhanced_sommerfeld_coefficient_mJ_per_K2_per_mol_of_atoms": 1.76, "density_g_per_cm3": 8.93, "volume_Å3_per_atom": 24.08, "magnetic_order": "none", "formation_energy_with_spin_orbit_eV_per_atom": -0.821, "band_gap_with_spin_orbit_eV": 0.0, "states_at_fermi_level_with_spin_orbit_per_eV_per_atom": 0.73, "dimensions_of_bonding": 3, "is_polar": false, "nearest_neighbours_Å": {"Rh–Ga": 2.5, "Au–Ga": 2.72, "La–Rh": 2.89}, "neighbours": {"La1": "3 Rh (2 at 2.93 and 1 at 3.49 Å), 3 Au (2 at 3.19 and 1 at 3.45 Å), 3 Ga (1 at 3.26 and 2 at 3.30 Å) and 3 La (1 at 3.68 and 2 at 3.92 Å)", "La2": "3 Rh (2 at 2.89 and 1 at 2.96 Å), 3 Au (2 at 3.24 and 1 at 3.44 Å), 3 Ga (1 at 3.43 and 2 at 3.55 Å) and 5 La (1 at 3.68, 2 at 3.83 and 2 at 3.92 Å)", "Rh": "1 Ga at 2.50 Å, 6 La (5 at 2.89 to 2.96 and 1 at 3.49 Å) and 2 Rh at 3.00 Å", "Au": "3 Ga (2 at 2.72 and 1 at 3.00 Å) and 6 La at 3.19 to 3.45 Å", "Ga": "1 Rh at 2.50 Å, 3 Au (2 at 2.72 and 1 at 3.00 Å), 6 La at 3.26 to 3.55 Å and 2 Ga at 3.30 Å [distorted cuboctahedron]"}, "lowest_mixture_of_other_formulas": [{"formula": "LaRhGa", "space_group": "Pnma", "share_of_atoms": 0.6, "formation_energy_eV_per_atom": -0.883, "structure_is_by_analogy": true}, {"formula": "LaAu", "space_group": "Cmcm", "share_of_atoms": 0.4, "formation_energy_eV_per_atom": -0.9, "structure_is_from": "the Materials Project"}], "energy_above_that_mixture_meV_per_atom": 80}, "notes_on_the_results": {"notes": ["No lower state came from starting with parallel or opposed spins."]}, "run_times": {"relaxation_and_ground_state": ["The learned potential PET-MAD, first guess at the structure, which DFT may not use (10 atoms): 13 s on 4 vCPUs (Intel Xeon).", "Our DFT code, r²SCAN single point, 3 runs (10 atoms): from 17 s (36 k-points, spin-polarised) to 24 s (128 k-points, light settings) on 4 vCPUs (Intel Xeon), summing to 65 s.", "Our DFT code, r²SCAN single point, 9 runs: from 10 s to 29 s (both of those: 10 atoms, 140 k-points, spin-polarised, light settings) on 16 vCPUs, summing to 2.8 min.", "Our DFT code, r²SCAN relaxation (10 atoms, 168 k-points, 7 steps): 15 s on 16 vCPUs (AMD EPYC).", "Our DFT code, r²SCAN single point with band energies (10 atoms, 200 k-points, bands at 265 k-points): 19 s on 16 vCPUs (Intel Xeon).", "Our DFT code, r²SCAN single point with density of states (10 atoms, 80 k-points, 640-point k-mesh for the density of states): 11 s on 16 vCPUs (AMD EPYC).", "Our DFT code, r²SCAN+SOC single point with density of states (10 atoms, 80 k-points, 640-point k-mesh for the density of states): 47 s on 16 vCPUs (AMD EPYC).", "Together these used 74 vCPU-minutes."]}}